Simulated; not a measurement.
{"formula": "Y2(CN2)3", "space_group": "C2/m", "property": "self-trapping of a carrier as a small polaron", "of": {"carrier": "electron"}, "method": {"name": "r²SCAN supercell at one k-point, searched from several distortions in PBEsol, with the carrier's self-interaction avoided by taking its energy from an orbital of the distorted, neutral cell and its forces from a run with a twentieth of it", "program": "VASP 6.6.1, with our DFT code for the permittivities", "known_error": "In 34 cases in oxides and halides, of which only three were free holes, it agreed with measurement on whether a carrier traps itself."}, "notes": ["A starting distortion around a single atom was calculated for Y and C, and for no other element.", "Only a few of the crystal's bonds and sites were distorted, so a trap elsewhere isn't ruled out.", "The remaining notes are on the crystal's structure and ground state.", "The gap in r²SCAN is typically 20 to 30% too narrow, by our tests."], "structure": {"cell": {"a": 14.299, "b": 3.779, "c": 5.22, "beta": 95.95}, "sites": [["Y", "4i", 0.1342, 0, 0.5704], ["C", "2a", 0, 0, 0], ["C", "4i", 0.3284, 0, 0.9057], ["N", "4i", 0.0118, 0, 0.2354], ["N", "4i", 0.31, 0, 0.6682], ["N", "4i", 0.3434, 0, 0.1377]], "relaxed_in": "r²SCAN", "starting_structure": "a calculated one from the Materials Cloud three-dimensional crystals database, as copied in the data set Massive Atomic Diversity"}, "values": {"trapping_energy_eV": 0.0}, "ground_state": {"method": "r²SCAN", "program": "our DFT code", "energy_above_hull_meV_per_atom": 0, "magnetic_order": "none"}, "notes_on_the_results": {"notes": ["The supercell has 66 atoms, and its images lie 10.1 Å apart. In that cell, at one mean-value k-point, away from Γ, VASP relaxed four starting distortions with PBEsol, in which none bound the electron, and then the likeliest of them with r²SCAN. In r²SCAN, at that k-point, the undistorted cell's lowest empty orbital is 68% on Y, 22% on C and 10% on N, counting only what lies within spheres about the atoms, which would miss much of it if it is s-like.", "No self-trapped electron was found. From the likeliest starting structure it spread too far to count as localised in both functionals, even when the forces that it exerts on the atoms were artificially increased. So the trapping energy is given as 0. A large polaron, wider than the cell, isn't ruled out."]}, "run_times": {"this_property": ["Our DFT code, r²SCAN single point (11 atoms, 72 k-points): 6 s on 4 vCPUs (Intel Xeon).", "Our DFT code, r²SCAN DFPT Γ-point phonons, permittivity and Born charges with their ground state (11 atoms, 135 k-points, further k-points of its own for the field's response): 19 s on 16 vCPUs (AMD EPYC).", "pydefect, finite-size charge corrections: 3 s on 4 vCPUs (Intel Xeon)."]}}